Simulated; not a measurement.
{"formula": "In", "space_group": "R-3m", "property": "electric field gradients and quadrupole couplings", "method": {"name": "r²SCAN", "program": "dft", "known_error": "In our tests on 74 crystals, 83 quadrupole couplings of various elements lay typically 10% from the measured ones, and within 25% four times in five, though small ones can be far off."}, "notes": ["The gradients are for atoms at rest. Vzz is the tensor's principal value of largest size. A coupling is the size of eQVzz/h, for the isotope's tabulated quadrupole moment Q (Stone, IAEA, INDC(NDS)-0833, 2021).", "Spin–orbit coupling is left out, which can move the gradients at and beside In. In our tests it moved some heavy elements' by next to nothing, and Bi's in Bi₂Se₃ by over half."], "values": {"sites": {"In": {"Vzz_1e21_V_per_m2": -11.1, "asymmetry": 0.0, "Vzz_axis": "along c", "isotope": "115In", "quadrupole_coupling_size_MHz": 208, "highest_NQR_line_MHz": 34.6}}}, "measured": ["Measured on In (I4/mmm): quadrupole coupling 45.24 MHz (for In, for ¹¹⁵In, at 4.2 K, by nuclear quadrupole resonance, on a polycrystal)."], "structure": {"cell": {"a": 3.818, "c": 6.458}, "sites": [["In", "3a", 0, 0, 0]], "relaxed_in": "r²SCAN", "starting_structure": "a calculated one from the Open Quantum Materials Database"}, "ground_state": {"method": "r²SCAN", "program": "dft", "energy_above_hull_meV_per_atom": 0, "magnetic_order": "none"}, "notes_on_the_results": {"notes": ["By Löwdin's projections, In's p orbital along the axis of Vzz holds 0.70 electrons, and the two across it 0.54 each on average. These counts move charge from anions to cations, so they compare only between sites with like neighbours, and to about 0.03 electron. In our tests an imbalance of under 0.2 electron followed the gradient poorly."]}, "run_times": {"this_property": ["r²SCAN single point with electric field gradients, 2 runs (1 atom): 13 s (26×26×26 k-mesh) and 26 s (37,800 k-points) on 4 vCPUs (Intel Xeon).", "r²SCAN single point (1 atom, 21×21×21 k-mesh): 11 s on 4 vCPUs (Intel Xeon).", "Together these used 3.3 vCPU-minutes."]}}